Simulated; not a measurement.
{"formula": "La2Ag2O2TeSe", "space_group": "P4mm", "property": "point defect", "of": {"defect": "O vacancy"}, "method": {"name": "r²SCAN supercell at one k-point, searched from several starting structures in PBEsol, corrected for its size, and set against HSE06's band edges", "program": "VASP 6.6.1, with our DFT code for the band edges and the permittivity, and pydefect 0.10.1 for the correction", "known_error": "Seven anion vacancies' levels were 0.6 eV from measured ones on average; formation energies were 0.5 eV off for Schottky and Frenkel pairs, nearly all in halides, and a like calculation of neutral oxygen vacancies was 0.8 eV off."}, "notes": ["Charges from +2 to 0 were calculated, in a supercell of 64 atoms whose images lie 11.8 Å apart. There, at one mean-value k-point, away from Γ, VASP relaxed five defect structures with PBEsol, and then, with r²SCAN, the best at each charge that the defect held. A relaxation stops, often at its first step in the second functional, once it is predicted to gain under 4 meV more in the first or 8 meV in the second, and that gain is counted. One that runs out of steps may have up to 50 meV left. The size correction (after Kumagai and Oba) uses a static permittivity of 17 to 23 by axis.", "O₂ is taken as no richer than at 1000 K and 1 bar, and all else is at 0 K.", "The remaining notes are on the crystal's structure and ground state.", "r²SCAN puts Cu's and Ag's filled d levels too high, so such a compound's gap is typically 0.6 to 1.1 eV too narrow, and can close.", "With spin–orbit coupling a gap in r²SCAN is usually too narrow, so it needn't be nearer the real one than the gap without."], "caution": "Some of these results are doubtful; see the notes after them.", "values": {"host_band_gap_eV": 2.05, "stable_charges": [2, 1, 0], "further_charges_may_be_stable": true, "transition_levels": [{"charges": "+2/+1", "above_valence_band_eV": 0.85, "below_conduction_band_eV": 1.2}, {"charges": "+1/0", "above_valence_band_eV": 1.8, "below_conduction_band_eV": 0.24}], "formation_energy_with_fermi_level_at_valence_band_top_eV": {"+2": 0.51, "+1": 1.36, "0": 3.16}, "formation_energy_with_fermi_level_in_mid_gap_eV": 2.38, "growth_for_these_energies": {"favours_the_defect": "most", "chemical_potentials_from_elements_at_0_K_eV": {"O": -3.39}, "in_equilibrium_with": ["elemental Ag", "solid LaAgOSe from OQMD", "solid La₂OSe₂ from the Materials Project"]}, "opposite_growth": {"chemical_potentials_from_elements_at_0_K_eV": {"O": -2.06}, "in_equilibrium_with": ["elemental Te", "solid LaAgOTe from OQMD", "solid Ag₂Te from our own calculations", "solid La₆TeO₁₂ (structure by analogy)"], "adds_to_formation_energy_eV": 1.33}, "unpaired_electrons": {"+2": 0, "+1": 1, "0": 0}, "capture_of_a_carrier": {"charge_before": 2, "captures": "electron", "zero_phonon_line_eV": 1.19, "relaxation_energy_eV": 0.52, "mean_phonon_energy_meV": 28, "huang_rhys_factor": 18.4, "classical_barrier_to_nonradiative_capture_eV": 0.22, "emission_peak_if_radiative_eV": 0.68, "emission_width_at_300_K_eV": 0.4}}, "structure": {"cell": {"a": 4.183, "c": 9.701}, "sites": [["Ag", "2c", 0.5, 0, 0], ["La", "1a", 0, 0, 0.3555], ["La", "1b", 0.5, 0.5, 0.5995], ["O", "2c", 0.5, 0, 0.4788], ["Te", "1a", 0, 0, 0.7943], ["Se", "1b", 0.5, 0.5, 0.1888]], "relaxed_in": "r²SCAN", "starting_structure": "a calculated one from the Open Quantum Materials Database"}, "ground_state": {"method": "r²SCAN", "program": "our DFT code", "energy_above_hull_meV_per_atom": 3, "magnetic_order": "none"}, "notes_on_the_results": {"notes": ["Aligned by the mean electrostatic potential, HSE06's valence-band top lies 0.32 eV below r²SCAN's, and its conduction-band bottom 0.10 eV above r²SCAN's, whose gap is 1.62 eV with the supercell's settings. These values leave out spin–orbit coupling, which narrows the ground state's gap by 0.19 eV. Unless it is said below, a deep level stays put while those edges move, so its depth changes by that edge's shift.", "At a charge of +2, its 4 nearest La (at first 2.40 Å away) move about 0.25 Å outwards. At a charge of +1, with one unpaired electron and 83% of the atoms' spin on four La, its 4 nearest La (at first 2.40 Å away) move about 0.1 Å outwards. At a charge of 0, its 4 nearest La (at first 2.40 Å away) move about 0.1 Å outwards.", "These energies put the crystal 3 meV per atom above its competing phases of other formulas, which is within the functional's error, so it is taken as level with them, which narrows the chemical potentials' range or fixes them.", "At a charge of +2 the defect can capture an electron from the conduction-band bottom, which frees 1.19 eV. The atoms then move, by 3.7 amu^½ Å in mass-weighted distance, and give 0.52 eV to phonons, so the emission peaks at 0.68 eV. Of that relaxation, 0.18 eV is the correction for the cell's size, mostly for the ions' polarisation beyond it. The motion and its forces are only those within the cell. By the forces that set off that motion, the phonons' mean energy is 28 meV, and so the Huang–Rhys factor is 18. That makes the band 0.28 eV wide at half its height in the cold, and 0.40 eV at 300 K. The two states' parabolas cross 0.22 eV up, which is the classical barrier to capture without light. Any error in HSE06's gap passes into these energies. Stiff modes rule the phonons' mean energy, so the Huang–Rhys factor is a lower bound. In our tests in GaN, this method's emission peaks were 0.15 to 0.9 eV too low.", "No run was made at a negative charge, since the search stops where PBEsol shows no level of the defect's own for more electrons, so such a state isn't ruled out."]}, "run_times": {"this_property": ["Our DFT code, r²SCAN single point (8 atoms, 64 k-points): 11 s on 4 vCPUs (AMD EPYC).", "Our DFT code, HSE06 single point with band energies (8 atoms, 64 k-points, bands at 1 k-point): 46 s on 16 vCPUs (AMD EPYC).", "Our DFT code, r²SCAN single point with band energies (8 atoms, 147 k-points, bands at 4 k-points): 12 s on 4 vCPUs (AMD EPYC).", "Our DFT code, r²SCAN DFPT Γ-point phonons, permittivity and Born charges with their ground state (8 atoms, 100 k-points, further k-points of its own for the field's response): 39 s on 16 vCPUs (AMD EPYC).", "pydefect, finite-size charge corrections, 7 runs: 2 s each on 4 vCPUs, summing to 14 s.", "Its runs, timed or not, include those on the perfect crystal, and any on an element, but not those behind its hull of competing phases."]}}